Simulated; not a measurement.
{"formula": "Ba2Ca2OSe2F2", "space_group": "I4/mmm", "property": "spin–orbit splittings at the band edges", "method": {"name": "r²SCAN with spin–orbit coupling", "program": "dft", "known_error": "In our tests on 11 semiconductors with no atom heavier than tellurium, r²SCAN's split-off energies were typically 5% under the measured ones (in Carrier and Wei, arXiv:cond-mat/0403409), while its gaps are usually too narrow, and its spin splittings have had only one test against measurement (Sakano et al., arXiv:1205.3005)."}, "notes": ["The bands, and so the gap, were made self-consistent with spin–orbit coupling, with no atom moved.", "The crystal has an inversion, which with time reversal keeps every level twofold, so no band's spins are split.", "Coordinates of k are in the reciprocal axes of the conventional cell.", "The remaining notes are on the crystal's structure and ground state.", "The gap in r²SCAN is typically 20 to 30% too narrow, by our tests."], "structure": {"cell": {"a": 4.557, "c": 19.308}, "sites": [["Ba", "4e", 0, 0, 0.1783], ["Ca", "4c", 0, 0.5, 0], ["O", "2a", 0, 0, 0], ["Se", "4e", 0, 0, 0.3973], ["F", "4d", 0, 0.5, 0.25]], "relaxed_in": "r²SCAN", "starting_structure": "a calculated one from the Open Quantum Materials Database"}, "values": {"r²SCAN_gap_without_the_coupling_eV": 3.61, "r²SCAN_gap_with_the_coupling_eV": 3.54, "valence_top_at": "Γ", "conduction_bottom_at": "zone-boundary point k = (0, 0, 1)", "valence_spin_splitting_meV": 0, "valence_spin_splitting_coefficient_α_eV_Å": 0, "conduction_spin_splitting_meV": 0, "conduction_spin_splitting_coefficient_α_eV_Å": 0}, "ground_state": {"method": "r²SCAN", "program": "dft", "energy_above_hull_meV_per_atom": 80, "magnetic_order": "none"}, "notes_on_the_results": {"notes": ["Without the coupling, neither edge is a threefold level that lies clear of the other bands, so no split-off energy is given."]}, "run_times": {"this_property": ["r²SCAN+SOC single point with band energies (9 atoms, 75 k-points, with a search for the band edges over many further k-points): 14 s on 16 vCPUs (Intel Xeon)."]}}